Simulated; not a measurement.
{"formula": "V3S4", "space_group": "P6_3/m", "property": "surface energy and work function", "of": {"face": "(1 0 -1 0)", "terminations": ["V, with S at 0.69 Å beneath it as cut", "S, with S at 0.18 Å and VS at 0.35 Å beneath it as cut"]}, "method": {"name": "r²SCAN on a slab", "program": "dft", "known_error": "In our r²SCAN tests on four faces of Fe and Ni, work functions were 0.25 to 1.0 eV too low, and Fe's mean surface energy matched measurement; other magnets' are untested."}, "notes": ["The slab was started in the crystal's magnetic order, and no other was tried at the face.", "The surface stress is rough: in our test on one face of a metal, it went from 0.8 to 1.9 N/m with the mesh and the thickness.", "The moments are sizes, for each element's outermost atoms, however deep those lie. Each is within a sphere whose radius is about 0.4 of its atom's shortest bond, so a change in that bond at the face changes the value by that alone.", "The cut breaks 12.5 V–S (2.47 to 2.51 Å) and 6.2 V–V (3.08 to 3.13 Å) bonds per nm², for the two new faces together.", "The slab's two sides differ, so its energy and stress are their means, and any pair of numbers is in the order of the terminations.", "The slab is bare and stoichiometric. A learned potential (PET-OMat) chose its cut and starting positions, from which r²SCAN relaxed it, with its middle held. A reconstruction may have been missed, and no other thickness was tried.", "The remaining notes are on the crystal's structure and ground state.", "A real form can lie above another if it is made at high pressure or temperature. DFT can also misrank two forms, as r²SCAN puts rutile above anatase, and hcp Co above bcc.", "r²SCAN can give a metal moments that are too large, or that the real one lacks, and can choose the wrong order.", "r²SCAN's large moments on V made several metals' volumes over 5% too large in our tests."], "caution": "The crystal's structure or ground state is in some doubt; see the notes after the results.", "structure": {"cell": {"a": 9.297, "c": 3.442}, "sites": [["V", "6h", 0.4857, 0.1306, 0.25], ["S", "2c", "1/3", "2/3", 0.25], ["S", "6h", 0.3551, 0.3091, 0.25]], "relaxed_in": "r²SCAN", "starting_structure": "a measured one from the Crystallography Open Database", "slab": {"atoms": 56, "thickness_A": 16.1, "surface_cell": {"a": 6.88, "b": 9.92, "gamma": 110.0}}}, "values": {"mean_surface_energy_J_per_m2": 0.76, "work_function_eV": [4.1, 5.43], "mean_tensile_surface_stress_averaged_over_directions_N_per_m": 0.5, "outer_atoms_move_out_from_slab_middle_A": [{"V": -0.22}, {"S": 0.0}], "moment_within_spheres_of_topmost_atoms_μB": [{"V": 1.83}, {"V": 1.45}], "their_moment_within_spheres_in_the_crystal_μB": [{"V": 1.66}, {"V": 1.71}]}, "ground_state": {"method": "r²SCAN", "program": "dft", "energy_above_hull_meV_per_atom": 47, "magnetic_order": "antiferromagnetic"}, "notes_on_the_results": {"notes": ["Another cut of this face gives 0.72 J/m², as the mean of its two sides.", "The remaining notes are on the crystal's structure and ground state.", "Its volume ends 8% larger than in the measured structure from which it began, which is beyond the usual error.", "The crystal lies 47 meV per atom above another structure of this formula, a measured one (COD 1537894) in space group C2/m.", "A non-collinear magnetic order, of which none was calculated, is likely to be lower.", "In its magnetic order, a distortion strains the crystal by up to 0.8% and shifts atoms by up to 0.04 Å, which is averaged out in the structure that is given.", "The ground state's bands, in r²SCAN, touch or overlap only slightly, and that functional can close a real gap."]}, "run_times": {"this_property": ["The learned potential PET-OMat, first guess at the structure, which DFT may not use (28 atoms): 11 s on 4 vCPUs (Intel Xeon).", "The learned potential PET-OMat, screening and relaxations of candidate slabs, 5 runs: from 11 s (at most 96 atoms) to 5.3 min (at most 155 atoms, 5 faces) on 16 vCPUs (AMD EPYC), summing to 12 min.", "r²SCAN relaxation in a fixed cell, 3 runs (spin-polarised, cell with vacuum): from 39 min (56 atoms, 24 k-points, 5 steps) to 93 min (84 atoms, 18 k-points, 8 steps) on 16 vCPUs (AMD EPYC), summing to 3.1 h.", "r²SCAN relaxation in a fixed cell, 2 runs (112 atoms, 12 k-points, spin-polarised, cell with vacuum, 7 steps): 57 min each on 32 vCPUs (AMD EPYC).", "r²SCAN single point, 5 runs (spin-polarised): from 4.9 min (28 atoms, 432 k-points) to 43 min (56 atoms, 48 k-points, cell with vacuum) on 16 vCPUs (AMD EPYC), summing to 1.8 h.", "r²SCAN single point, 3 runs (spin-polarised, cell with vacuum): from 17 min (84 atoms, 32 k-points) to 59 min (112 atoms, 24 k-points) on 32 vCPUs (AMD EPYC), summing to 2.0 h.", "r²SCAN single point with band energies, 2 runs (spin-polarised, cell with vacuum): 23 min (84 atoms, 32 k-points, bands at 17 k-points) and 62 min (112 atoms, 24 k-points, bands at 14 k-points) on 32 vCPUs (AMD EPYC).", "Together these used 252 vCPU-hours.", "These runs were for 5 cuts of its faces together."]}}